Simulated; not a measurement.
{"formula": "Rb2CuCl4", "space_group": "Cmce", "property": "relaxed structure and ground state", "method": {"name": "r²SCAN", "program": "dft", "in_general": "The crystal is relaxed with density functional theory in a plane-wave PAW code, using r²SCAN, a meta-GGA functional, with spin. DFT starts from a learned potential's guess (PET-MAD or PET-OMat) where that lies near the starting structure, and from the starting structure too where the guess goes far. A few collinear magnetic orders are tried wherever a moment survives, and the relaxation keeps the starting symmetry unless such an order lowers it. All this is at 0 K, for perfectly ordered crystals, without zero-point energy, spin–orbit coupling, a Hubbard U or long-range dispersion forces."}, "structure": {"cell": {"a": 15.665, "b": 7.148, "c": 7.148}, "sites": [["Rb", "8d", 0.3613, 0, 0], ["Cu", "4a", 0, 0, 0], ["Cl", "8d", 0.1507, 0, 0], ["Cl", "8f", 0, 0.225, 0.225]], "relaxed_in": "r²SCAN", "starting_structure": "a measured one from the Crystallography Open Database", "before_relaxation": {"space_group": "Cmce", "cell": {"a": 15.534, "b": 7.197, "c": 7.187}, "sites": [["Rb", "8d", 0.3584, 0, 0], ["Cu", "4a", 0, 0, 0], ["Cl", "8d", 0.1496, 0, 0], ["Cl", "8f", 0, 0.234, 0.232]]}}, "values": {"volume_Å3_per_atom": 28.59, "density_g_per_cm3": 3.12, "formation_energy_eV_per_atom": -1.635, "cohesive_energy_eV_per_atom": 3.15, "band_gap_eV": 0.82, "least_direct_gap_eV": 1.31, "magnetic_order": "ferromagnetic", "net_spin_moment_μB_per_formula_unit": 1.0, "largest_atomic_spin_moment_μB": 0.58}, "measured": ["Measured at an unlisted temperature: a = 15.534 Å, b = 7.197 Å and c = 7.187 Å (Witteveen et al., Materials Research Bulletin 9, 345, 1974; COD 1528214). The relaxed volume is 0.4% smaller. In the measured cell, the relaxed fractional coordinates put every atom within 0.09 Å of its measured place."], "notes_on_the_results": {"notes": ["Relaxed Rb₂CuCl₄: space group Cmce, 14 atoms in the primitive cell, 28.59 Å³ per atom, 3.12 g/cm³", "Neighbours: Rb has 9 Cl (1 at 3.30, 4 at 3.34 and 4 at 3.58 Å). Cu has 6 Cl (2 at 2.27, 2 at 2.36 and 2 at 2.78 Å) [CuCl₆ octahedron, uneven bonds]. Cl1 has 1 Cu at 2.36 Å and 5 Rb (1 at 3.30 and 4 at 3.58 Å). Cl2 has 2 Cu at 2.27 and 2.78 Å (180° apart) and 4 Rb at 3.34 Å.", "Formation energy: −1.635 eV per atom, from bcc Rb (space group Im-3m), fcc Cu (space group Fm-3m) and Cl₂ molecules.", "Magnetism: undecided, since the lowest states are too close to rank with confidence. One has opposed spins and no net moment, and the results here are for another, which is ferromagnetic, with a net moment of 1.00 μB per formula unit (μ₀M = 0.058 T). The pairs that Cl bridges at over 140° are Cu–Cl–Cu at 5.05 Å (180°). The moments within atomic spheres, whose radii are about 0.4 of each atom's shortest bond and so grow with it, are Cu 0.58, Cl1 0.09, Cl2 0.08 μB.", "No state is clearly lower than this one, of those found from ten collinear starts. On the structure relaxed from parallel spins, rougher runs with fewer k-points give the states these energies in meV per Cu, by the share of Cu–Cu pairs that are opposed: none at 5.05 Å and all at 8.61 Å, −0.2; parallel, 0; 1/4 at 5.05 Å and 1/4 at 8.61 Å, +4.0; half at 5.05 Å and none at 8.61 Å, +7.8; all at 5.05 Å and all at 8.61 Å, +22. With the full k-points, and relaxed only where that promised a gain, the best other state lies 0.2 meV per Cu lower. That is within these runs' error, and here parallel spins are shown. The list leaves out further states, from +7.8 up.", "Band gap (r²SCAN): 0.82 eV, from the top of the valence bands at the zone-boundary point k = (1, 0, 0) in the majority spin to the bottom of the conduction bands at a point near k = (0, 0.53, 0) in the other. The least direct gap within one spin is 1.31 eV, at a point near k = (1, 0.39, 0). Here k is in the reciprocal axes of the conventional cell."]}, "run_times": {"this_calculation": ["r²SCAN single point, 7 runs (14 atoms): from 6 s (36 k-points, light settings) to 18 s (48 k-points, spin-polarised, light settings) on 4 vCPUs (AMD EPYC), summing to 96 s.", "r²SCAN single point, 10 runs (spin-polarised): from 8 s (28 atoms, 18 k-points, light settings) to 98 s (56 atoms, 16 k-points, light settings) on 16 vCPUs (AMD EPYC), summing to 3.3 min.", "r²SCAN relaxation (14 atoms, 75 k-points, spin-polarised, 8 steps): 25 s on 16 vCPUs (Intel Xeon).", "r²SCAN single point with band energies, 4 runs (14 atoms, 120 k-points, spin-polarised): from 15 s (bands at 33 k-points) to 20 s (bands at 7 k-points) on 16 vCPUs, summing to 67 s.", "Together these used 84 vCPU-minutes."]}}